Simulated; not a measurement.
{"formula": "Pt2Ga", "space_group": "Pnma", "property": "relaxed structure and formation energy", "method": {"name": "r²SCAN", "program": "our DFT code", "known_error": "On alloys and other crystals with few anions or none in our tests, it missed measured formation enthalpies by 0.05 eV per atom and volumes by 1.5% on average. Its competing phases and elements may have used any of our builds. Put on one zero, their energies agreed within 0.13 meV per atom in nine of ten, but about one magnetic run in fifty ended in another state."}, "notes": ["A learned potential took the relaxation's first steps, and DFT finished it. No distortion of lower symmetry was looked for, except any that an order of spins or orbitals brings, so the crystal may be unstable against one.", "The values with spin–orbit coupling rest on a further run, with no atom moved. All the others leave it out. In our tests on six compounds, our DFT code and VASP differed by 0.01 eV per atom on average in the coupling's effect on the formation energy.", "The hull is built from a list of measured and predicted phases of these elements, in the same method. Most of those were relaxed by a learned potential and then loosely by DFT, which in a few left the potential's cell as it was.", "In our tests the cohesive energies of 22 transition metals missed by 0.4 eV per atom on average, and a compound carries its elements' errors in proportion.", "The states at the Fermi level are averaged over about 0.1 eV.", "A label such as Pt1 counts that element's sites, in the structure's order.", "The formation energy is relative to fcc Pt and α-Ga."], "values": {"formation_energy_eV_per_atom": -0.577, "energy_above_hull_meV_per_atom": 0, "cohesive_energy_eV_per_atom": 5.31, "band_gap_eV": 0.0, "states_at_fermi_level_per_eV_per_atom": 0.37, "unenhanced_sommerfeld_coefficient_mJ_per_K2_per_mol_of_atoms": 0.86, "density_g_per_cm3": 17.09, "volume_Å3_per_atom": 14.89, "magnetic_order": "none", "formation_energy_with_spin_orbit_eV_per_atom": -0.535, "band_gap_with_spin_orbit_eV": 0.0, "states_at_fermi_level_with_spin_orbit_per_eV_per_atom": 0.4, "dimensions_of_bonding": 3, "is_polar": false, "nearest_neighbours_Å": {"Pt–Ga": 2.55}, "neighbours": {"Pt1": "5 Ga (2 at 2.56, 1 at 2.61 and 2 at 2.91 Å) and 8 Pt at 2.84 to 3.05 Å", "Pt2": "5 Ga (1 at 2.55, 3 at 2.59 and 1 at 3.00 Å) and 8 Pt at 2.84 to 3.05 Å", "Ga": "10 Pt at 2.55 to 3.00 Å"}, "shortest_distances_of_other_pairs_Å": {"Ga–Ga": 3.42}, "lowest_mixture_of_other_formulas": [{"formula": "Pt3Ga2", "space_group": "P6_3/mmc", "share_of_atoms": 0.556, "formation_energy_eV_per_atom": -0.632, "structure_is_by_analogy": true}, {"formula": "Pt3Ga", "space_group": "P4/mbm", "share_of_atoms": 0.444, "formation_energy_eV_per_atom": -0.48, "structure_is_from": "the Materials Project"}], "energy_above_that_mixture_meV_per_atom": -12}, "measured": ["Measured on GaPt2 (Pmma): volume 14.67 Å³/atom (diffraction).", "Measured on GaPt2 (Pmma): volume 14.74 Å³/atom (diffraction)."], "structure": {"cell": {"a": 5.524, "b": 4.076, "c": 7.936}, "sites": [["Pt", "4c", 0.0432, 0.25, 0.2056], ["Pt", "4c", 0.1577, 0.25, 0.5701], ["Ga", "4c", 0.1981, 0.25, 0.8951]], "relaxed_in": "r²SCAN", "before_relaxation": {"source": "a calculated one from the Alexandria database", "space_group": "Pnma", "cell": {"a": 5.574, "b": 4.115, "c": 8.005}, "sites": [["Pt", "4c", 0.0444, 0.25, 0.2078], ["Pt", "4c", 0.1583, 0.25, 0.5704], ["Ga", "4c", 0.1964, 0.25, 0.8957]]}}, "notes_on_the_results": {"notes": ["Another structure of this formula, a measured one (COD 1523391) in space group Pmma, lies 3 meV per atom above the crystal, which counts as a tie, and has nearly the same volume.", "The relaxed crystal is itself among the listed phases, one built by analogy with a form of Pt₂Al.", "No lower state came from starting with parallel spins."]}, "run_times": {"relaxation_and_ground_state": ["The learned potential PET-MAD, first guess at the structure, which DFT may not use (12 atoms): 18 s on 4 vCPUs (AMD EPYC).", "Our DFT code, r²SCAN single point, 5 runs (12 atoms): from 11 s (48 k-points, spin-polarised) to 35 s (490 k-points) on 4 vCPUs (Intel Xeon), summing to 1.9 min.", "Our DFT code, r²SCAN relaxation, 2 runs (12 atoms, 5 steps): 8 s (210 k-points) and 29 s (490 k-points) on 16 vCPUs.", "Our DFT code, r²SCAN single point with band energies (12 atoms, 240 k-points, bands at 220 k-points): 22 s on 16 vCPUs (Intel Xeon).", "Our DFT code, r²SCAN single point with density of states (12 atoms, 108 k-points, 864-point k-mesh for the density of states): 20 s on 16 vCPUs (Intel Xeon).", "Our DFT code, r²SCAN+SOC single point with density of states (12 atoms, 108 k-points, 864-point k-mesh for the density of states): 54 s on 16 vCPUs (Intel Xeon).", "Together these used 44 vCPU-minutes."]}}